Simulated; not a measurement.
{"formula": "Rb2U(PO4)2", "space_group": "P-3", "property": "orbital make-up of the electronic states", "method": {"name": "r²SCAN+U (U = 1 eV on uranium), with Löwdin's projections of the states", "program": "dft", "known_error": "We haven't tested it with a U on an f shell, and without a U another choice of orbitals often changes a share by 10 to 60% of itself, and typically moves a centre by 0.1 eV, or by 0.3 for an early metal's d and 0.7 for a metal's p."}, "notes": ["The DFT code projects the states on free atoms' orbitals, made orthogonal by Löwdin's method, and our own script averages over energy, so counts and shares are approximate.", "A shell's centre is the mean energy of the middle 80% of its filled states, over all its element's atoms, and its marks are the means around their 10% and 90% points. Its count includes its share of the bonds, so a formally empty shell has one too.", "What a shell has below the lowest energy that is counted, as in the 2s bands of N, O and F, is left out, so its count can be short.", "Energies are from the valence-band top, and states are counted down to −12 eV, or −17 for Rb 4p. A shell may have gaps between its marks, so its centre is a mean and needn't be a level. Weight in a distant band can pull a mark far out, and the centre too.", "The U lowers the filled states of the shell that it acts on and raises the empty ones, so these figures depend on its size.", "In reality the 5f states of U are much changed by spin–orbit coupling and by correlation, which are left out, so their figures are only a rough guide.", "The shares of the highest filled and the lowest empty state are means over any states that are degenerate with them. Those within 0.3 eV can differ, since a flatter band nearby can outweigh that state.", "The rest of the states lies in shells that aren't named, such as most elements' outer s, or in no orbital, as between the atoms. Most metals' empty p shells aren't projected on, so their neighbours' counts and shares take in part of that weight.", "The d shell of U is wide enough to take in part of the neighbours' states, so its weight in the filled states can be too high.", "These states are calculated without spin–orbit coupling, which would split Rb 4p.", "The remaining notes are on the crystal's structure and ground state.", "The ground state's moments on uranium are the spins alone, without the orbital moments that spin–orbit coupling brings. The real moments on uranium, and their order, may be quite different, or they may vanish.", "In our tests on UO₂, CeO₂ and CeF₃, the gap in r²SCAN+U was about 1 to 3 eV too narrow (against the measured gaps in Chen and Kaltsoyannis, J. Phys. Chem. C 126, 11426, 2022; Lukens et al., Chemical Science, 2023; and Itoh et al., Journal of Luminescence, 2009).", "With spin–orbit coupling a gap in r²SCAN+U is usually too narrow, so it needn't be nearer the real one than the gap without.", "r²SCAN+U can choose the wrong magnetic order, or give one to a crystal that really has none."], "caution": "The crystal's structure or ground state is in some doubt; see the notes after the results.", "structure": {"cell": {"a": 5.388, "c": 9.553}, "sites": [["Rb", "2d", "1/3", "2/3", 0.3524], ["U", "1a", 0, 0, 0], ["P", "2d", "1/3", "2/3", 0.8028], ["O", "2d", "1/3", "2/3", 0.6446], ["O", "6g", 0.0932, 0.3749, 0.86]], "relaxed_in": "r²SCAN+U (U = 1 eV on uranium)", "starting_structure": "a guess, made by putting other elements into another crystal's structure, and relaxing or resizing it with learned potentials"}, "values": {"filled_shells": {"Rb 4p": {"electrons_per_atom": 6.0, "centre_eV": -10.56, "lower_mark_eV": -10.7, "upper_mark_eV": -10.4}, "U 6d": {"electrons_per_atom": 1.4, "centre_eV": -5.61, "lower_mark_eV": -9.0, "upper_mark_eV": -3.0}, "U 5f": {"electrons_per_atom": 2.7, "centre_eV": -1.02, "lower_mark_eV": -5.0, "upper_mark_eV": 0.0}, "P 3p": {"electrons_per_atom": 1.0, "centre_eV": -6.49, "lower_mark_eV": -7.8, "upper_mark_eV": -4.5}, "O 2p": {"electrons_per_atom": 5.0, "centre_eV": -4.22, "lower_mark_eV": -7.5, "upper_mark_eV": -2.2}}, "shares_within_0.3_eV_of_the_valence_band_top_percent": {"U 5f": 91, "O 2p": 7, "the rest": 1}, "shares_within_0.3_eV_of_the_conduction_band_bottom_percent": {"U 5f": 89, "O 2p": 7, "P 3p": 1, "the rest": 3}, "shares_of_the_highest_filled_state_percent": {"U 5f": 86, "O 2p": 13, "the rest": 1}, "shares_of_the_lowest_empty_state_percent": {"U 5f": 91, "O 2p": 4, "P 3p": 1, "the rest": 4}, "other_spins_edge_below_the_valence_band_top_eV": 1.99, "other_spins_edge_above_the_conduction_band_bottom_eV": 0.77, "top_and_bottom_have_opposite_spins": false}, "ground_state": {"method": "r²SCAN+U", "program": "dft", "energy_above_hull_meV_per_atom": 0, "magnetic_order": "ferromagnetic", "kind_of_order_is_decided_in_this_method": false}, "notes_on_the_results": {"notes": ["The highest energy at which Rb 4p holds most of the states is −10.45 eV, and the next band begins 0.85 eV above that.", "The remaining notes are on the crystal's structure and ground state.", "The magnetic order is undecided, since the lowest states are too close to rank with confidence.", "An order of the f orbitals strains the crystal by up to 0.9% and shifts atoms by up to 0.03 Å, which is averaged out in the structure that is given.", "The electrons with a U may settle in several states, and this is the lowest that a search found in this cell."]}, "run_times": {"this_property": ["r²SCAN+U single point with density of states (13 atoms, 108 k-points, 864-point k-mesh for the density of states, spin-polarised): 69 s on 16 vCPUs (AMD EPYC)."]}}